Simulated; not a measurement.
{"formula": "CsSbH2Cl8", "space_group": "P-1", "property": "relaxed structure and formation energy", "method": {"name": "r²SCAN+rVV10", "program": "dft"}, "notes": ["The values with spin–orbit coupling rest on a further run, with no atom moved. All the others leave it out.", "The hull is built from a list of measured and predicted phases of these elements, in the same method. Most of those were relaxed by a learned potential and then loosely by DFT, which in a few left the potential's cell as it was.", "A label such as Cl1 counts that element's sites, in the structure's order.", "The formation energy is relative to bcc Cs, rhombohedral Sb, H₂ molecules and Cl₂ molecules.", "Our list of phases has no other structure of this formula, so none was compared.", "The gap of a halide in r²SCAN+rVV10 is typically 25 to 35% too narrow, by our tests."], "values": {"formation_energy_eV_per_atom": -1.131, "energy_above_hull_meV_per_atom": 10, "cohesive_energy_eV_per_atom": 2.69, "band_gap_eV": 2.47, "gap_is_direct": false, "least_direct_gap_eV": 2.63, "density_g_per_cm3": 2.93, "volume_Å3_per_atom": 25.48, "magnetic_order": "none", "formation_energy_with_spin_orbit_eV_per_atom": -1.128, "band_gap_with_spin_orbit_eV": 2.47, "least_direct_gap_with_spin_orbit_eV": 2.63, "dimensions_of_bonding": 3, "is_polar": false, "nearest_neighbours_Å": {"H–Cl": 1.3, "Sb–Cl": 2.38, "Cs–Cl": 3.58}, "neighbours": {"Cs": "12 Cl at 3.58 to 3.78 Å [CsCl₁₂ cuboctahedron]", "Sb": "6 Cl (2 at 2.38, 2 at 2.39 and 2 at 2.41 Å) [SbCl₆ octahedron]", "H": "1 Cl at 1.30 Å, facing 1 Cl at 2.26 Å (Cl–H···Cl 168°)", "Cl1": "1 Sb at 2.39 Å and 2 Cs at 3.63 and 3.78 Å", "Cl2": "1 H at 2.26 Å (bonded to another atom), 1 Sb at 2.41 Å and 1 Cs at 3.68 Å", "Cl3": "1 Sb at 2.38 Å and 1 Cs at 3.58 Å", "Cl4": "1 H at 1.30 Å and 2 Cs at 3.60 and 3.63 Å (Cs–Cl–Cs 121°)"}, "lowest_mixture_of_other_formulas": [{"formula": "CsSbCl6", "space_group": "C2/c", "share_of_atoms": 0.667, "formation_energy_eV_per_atom": -1.395, "structure_is_from": "the Materials Project"}, {"formula": "HCl", "space_group": "Cmc2_1", "share_of_atoms": 0.333, "formation_energy_eV_per_atom": -0.632, "structure_is_from": "the Materials Project"}], "energy_above_that_mixture_meV_per_atom": 10}, "structure": {"cell": {"a": 6.291, "b": 6.366, "c": 8.009, "alpha": 75.46, "beta": 82.4, "gamma": 81.78}, "sites": [["Cs", "1a", 0, 0, 0], ["Sb", "1g", 0, 0.5, 0.5], ["H", "2i", 0.3918, 0.1917, 0.2722], ["Cl", "2i", 0.1089, 0.5453, 0.7629], ["Cl", "2i", 0.2154, 0.1492, 0.5417], ["Cl", "2i", 0.3016, 0.6706, 0.3413], ["Cl", "2i", 0.4527, 0.2182, 0.1073]], "relaxed_in": "r²SCAN+rVV10", "before_relaxation": {"source": "a calculated one from the Alexandria database", "space_group": "P-1", "cell": {"a": 6.797, "b": 7.028, "c": 8.216, "alpha": 74.91, "beta": 81.77, "gamma": 82.79}, "sites": [["Cs", "1a", 0, 0, 0], ["Sb", "1g", 0, 0.5, 0.5], ["H", "2i", 0.3747, 0.2025, 0.2679], ["Cl", "2i", 0.0964, 0.5272, 0.7639], ["Cl", "2i", 0.2075, 0.1869, 0.5281], ["Cl", "2i", 0.2768, 0.6758, 0.3463], ["Cl", "2i", 0.4468, 0.2019, 0.1117]]}}, "notes_on_the_results": {"notes": ["DFT reaches this structure both by itself and after a learned potential has taken the relaxation's first steps. No distortion of lower symmetry was looked for, except any that an order of spins or orbitals brings, so the crystal may be unstable against one.", "No moments survive from a start with parallel spins.", "The band gap is indirect, from the zone-boundary point k = (0.5, 0, 0.5) to Γ. The least direct gap lies at a point near k = (0.1, 0.1, 0.02). Here k is in the reciprocal axes of the conventional cell."], "on_the_method": {"known_error": "On compounds with a large volume per atom in our tests, it missed measured formation enthalpies by 0.06 eV per atom and volumes by 1.7% on average. Its competing phases and elements may have used any of our builds. Put on one zero, their energies agreed within 0.13 meV per atom in nine of ten, but about one magnetic run in fifty ended in another state."}}, "run_times": {"relaxation_and_ground_state": ["The learned potential PET-MAD, first guess at the structure, which DFT may not use (12 atoms): 12 s on 4 vCPUs (Intel Xeon).", "r²SCAN+rVV10 single point, 3 runs (12 atoms): from 8 s (32 k-points, spin-polarised) to 9 s (144 k-points) on 16 vCPUs, summing to 26 s.", "r²SCAN+rVV10 single point (12 atoms, 24 k-points): 10 s on 4 vCPUs (Intel Xeon).", "r²SCAN+rVV10 relaxation, 3 runs (12 atoms): from 5 s (24 k-points, 2 steps) to 11 s (18 k-points, 7 steps) on 16 vCPUs (AMD EPYC), summing to 25 s.", "r²SCAN+rVV10 single point with band energies, 3 runs (12 atoms, 45 k-points): from 5 s (bands at 30 k-points) to 8 s (bands at 145 k-points) on 16 vCPUs (AMD EPYC), summing to 20 s.", "r²SCAN+rVV10+SOC single point with band energies (12 atoms, 24 k-points, bands at 15 k-points): 6 s on 16 vCPUs (AMD EPYC).", "Together these used 22 vCPU-minutes."]}}